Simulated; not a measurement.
{"material": "amorphous Sc₀.₉Sr₀.₁O₁.₄₅ on 4H-SiC", "family": "amorphous insulators on GaN and silicon carbide", "design": {"channel": "4H-SiC", "host": "Sc", "guest": "Sr", "share": 0.1, "nitrogen": 0}, "what": "one cell of amorphous Sc₀.₉Sr₀.₁O₁.₄₅", "formula": "Sc38Sr4O61", "method": "Quenched from the melt with the learned potential PET-MAD, which also gave the vibrations, and relaxed with its cell in r²SCAN (our DFT code). The gap with vibrations is from one snapshot, so its difference from the gap at rest is noisy. A gap is at Γ. It passes over one filled level for every 20 anions, and up to as many empty ones that are spread over fewer than ten atoms. Our DFT code is version 0.2.0, and VASP is version 6.6.1, in our patched build r10. PET-MAD gives forces in two ways, as the gradient of its energy and by a quicker direct prediction, which needn't agree with it. This cell was quenched with the gradient, and the glasses in the method's own check against measurements with the direct forces. The optical permittivity is from r²SCAN in VASP.", "check_against_measurements": {"summary": "Barriers for holes were compared with 18 photoemission values from three groups, mostly of simple oxides on GaN. A change of insulator within one group's values was 0.63 eV off, against 1.03 eV for predicting no change, but among the metal oxides alone it was hardly better than predicting no change. Barriers for electrons failed the same check (1.6 eV off, no better than no change), and oxynitrides, the interface's own dipole and the other properties are unchecked.", "properties": {"barrier for holes": {"bar": "missed, with an error in a change of 0.63 eV, where 0.5 was allowed and predicting no change gives 1.03", "least_change_taken_as_resolved": "0.65 eV"}}, "failed": {"barrier for electrons": "an error in a change of 1.63 eV, against a bar of 0.50 and 1.60 for predicting no change"}}, "known_limit": "Against 12 measured cases on GaN and SiC, ten of this method's conduction edges were within about 0.8 eV, as often high as low. MgO's was about 3 eV too low, and that of an oxide of Al and Ti 1.5 eV too high. So a change in the barrier for electrons between insulators was no better than predicting none.", "caveats": ["By our own rule, a cell is partly crystallised if its cations' strongest Bragg peak is over half a perfect crystal's. Glassy ones have 0.15 to 0.4 of it, and some lie between.", "The hybrid's gaps of these glasses can miss those of real films by about 2 eV either way. Silica's is 9.9 eV against a measured 8.9 (Afanas'ev and Stesmans, 2000), and MgO's barriers on GaN are 2.3 eV for holes and 0.1 for electrons, against a measured 1.2 and 2.8 (Supardan and colleagues, 2019)."], "quench_ps": 13.8, "partly_crystallised": false, "density_g_cm3": 3.812, "optical_permittivity_zz": 4.116, "gap_ev": {"r2scan": 4.299, "hse06": 5.506, "dielectric_dependent_pbe0": 6.197, "dielectric_dependent_pbe0_with_vibrations": 5.961}, "cations": {"Sc": {"anions_around": 5.763, "median_bond_angstrom": 2.1}, "Sr": {"anions_around": 7.75, "median_bond_angstrom": 2.56}}, "largest_force_left_ev_angstrom": 0.023, "structure_from_learned_potential": {"lattice_angstrom": [[10.931, 0.0, 0.0], [0.0, 10.931, 0.0], [0.0, 0.0, 10.931]], "sites_fractional": [["O", 0.791, 0.508, 0.0876], ["Sc", 0.5898, 0.606, 0.315], ["Sc", 0.6553, 0.3284, 0.7961], ["Sc", 0.1341, 0.5311, 0.0826], ["O", 0.7777, 0.6843, 0.9056], ["O", 0.2376, 0.8218, 0.2703], ["Sr", 0.0625, 0.4766, 0.3676], ["Sc", 0.371, 0.5368, 0.9137], ["Sc", 0.8042, 0.8264, 0.7626], ["Sc", 0.8369, 0.1222, 0.8695], ["O", 0.6741, 0.9929, 0.1698], ["O", 0.2994, 0.4319, 0.7835], ["Sc", 0.4497, 0.7919, 0.7888], ["Sc", 0.2966, 0.0127, 0.6888], ["O", 0.6661, 0.4464, 0.3895], ["O", 0.6714, 0.7143, 0.1707], ["O", 0.2636, 0.6491, 0.0272], ["O", 0.8789, 0.8966, 0.6078], ["Sc", 0.282, 0.2248, 0.409], ["O", 0.7789, 0.4555, 0.7502], ["Sc", 0.1462, 0.3301, 0.8575], ["Sc", 0.086, 0.2205, 0.152], ["O", 0.0461, 0.4267, 0.7349], ["O", 0.0614, 0.0485, 0.2327], ["O", 0.6243, 0.8726, 0.7193], ["Sc", 0.9926, 0.2855, 0.6158], ["O", 0.8922, 0.8572, 0.1431], ["Sc", 0.5957, 0.863, 0.0663], ["O", 0.1726, 0.6987, 0.5063], ["Sc", 0.7943, 0.2829, 0.3547], ["O", 0.6405, 0.9366, 0.468], ["O", 0.6618, 0.2019, 0.4605], ["Sc", 0.0338, 0.0591, 0.4208], ["O", 0.4313, 0.8631, 0.1401], ["O", 0.2854, 0.4005, 0.0187], ["O", 0.5101, 0.2123, 0.8658], ["O", 0.534, 0.7145, 0.936], ["Sc", 0.2881, 0.9821, 0.1751], ["O", 0.0176, 0.6393, 0.1925], ["Sr", 0.7962, 0.8238, 0.3547], ["O", 0.4874, 0.54, 0.1609], ["Sc", 0.3562, 0.3938, 0.1923], ["Sc", 0.0152, 0.0013, 0.6965], ["O", 0.021, 0.8681, 0.3964], ["Sr", 0.3178, 0.5714, 0.6041], ["O", 0.2099, 0.296, 0.2569], ["Sc", 0.5501, 0.7924, 0.5352], ["O", 0.7456, 0.2643, 0.9464], ["O", 0.5635, 0.4775, 0.8953], ["Sc", 0.0035, 0.749, 0.5522], ["O", 0.8489, 0.0782, 0.3632], ["O", 0.4391, 0.1178, 0.6335], ["Sc", 0.7586, 0.0619, 0.5406], ["O", 0.1574, 0.9416, 0.8125], ["O", 0.3017, 0.6863, 0.8014], ["O", 0.9199, 0.6264, 0.451], ["O", 0.3783, 0.8604, 0.6], ["O", 0.2486, 0.5353, 0.2414], ["O", 0.7219, 0.1464, 0.7173], ["Sc", 0.569, 0.0493, 0.7669], ["O", 0.6749, 0.6783, 0.4562], ["O", 0.1394, 0.8679, 0.0484], ["O", 0.9462, 0.3161, 0.2436], ["O", 0.6657, 0.015, 0.9336], ["O", 0.5181, 0.6578, 0.6708], ["Sc", 0.8535, 0.0422, 0.1816], ["Sc", 0.5403, 0.3374, 0.4735], ["Sc", 0.0601, 0.8226, 0.2186], ["Sc", 0.8543, 0.3381, 0.0797], ["O", 0.409, 0.9722, 0.8444], ["O", 0.114, 0.2366, 0.4839], ["Sc", 0.7853, 0.538, 0.5261], ["Sc", 0.8783, 0.6758, 0.0704], ["O", 0.3494, 0.3507, 0.5308], ["Sc", 0.3925, 0.2898, 0.7012], ["O", 0.7275, 0.2315, 0.1838], ["Sc", 0.9341, 0.569, 0.7925], ["O", 0.2031, 0.1147, 0.0406], ["O", 0.0265, 0.7237, 0.7391], ["Sc", 0.3492, 0.6927, 0.2005], ["Sr", 0.5347, 0.07, 0.3242], ["O", 0.9333, 0.1178, 0.574], ["Sc", 0.6255, 0.5777, 0.0411], ["O", 0.8848, 0.3766, 0.4976], ["O", 0.554, 0.3786, 0.653], ["O", 0.9326, 0.1309, 0.0398], ["O", 0.0429, 0.3635, 0.0185], ["O", 0.4456, 0.1142, 0.1025], ["O", 0.2577, 0.1883, 0.7912], ["Sc", 0.1533, 0.7527, 0.8857], ["O", 0.0051, 0.1768, 0.7936], ["O", 0.9131, 0.9518, 0.8522], ["O", 0.0227, 0.6204, 0.9531], ["Sc", 0.0697, 0.0087, 0.964], ["Sc", 0.25, 0.853, 0.4555], ["Sc", 0.654, 0.5991, 0.7768], ["O", 0.3075, 0.0425, 0.3514], ["O", 0.1538, 0.9822, 0.5652], ["O", 0.445, 0.7003, 0.3781], ["Sc", 0.6194, 0.1531, 0.0498], ["O", 0.8021, 0.663, 0.6706], ["O", 0.4459, 0.2877, 0.3205], ["Sc", 0.3595, 0.1297, 0.9404]]}, "structure_after_r2scan": {"lattice_angstrom": [[11.085, 0.281, -0.131], [0.281, 10.703, -0.157], [-0.131, -0.157, 11.152]], "sites_fractional": [["O", 0.7858, 0.5346, 0.086], ["Sc", 0.5694, 0.6144, 0.3223], ["Sc", 0.6433, 0.3366, 0.8065], ["Sc", 0.1322, 0.5141, 0.075], ["O", 0.8045, 0.7021, 0.8918], ["O", 0.2406, 0.8227, 0.2526], ["Sr", 0.0611, 0.4864, 0.3661], ["Sc", 0.3636, 0.515, 0.9187], ["Sc", 0.82, 0.825, 0.7516], ["Sc", 0.8508, 0.14, 0.8641], ["O", 0.6746, 0.013, 0.1703], ["O", 0.2905, 0.4256, 0.7823], ["Sc", 0.45, 0.785, 0.7986], ["Sc", 0.2973, 0.0051, 0.6907], ["O", 0.6572, 0.4521, 0.3955], ["O", 0.6206, 0.7328, 0.1881], ["O", 0.2625, 0.635, 0.035], ["O", 0.8847, 0.8973, 0.5993], ["Sc", 0.2884, 0.2166, 0.4187], ["O", 0.7788, 0.4532, 0.7866], ["Sc", 0.1484, 0.3188, 0.8578], ["Sc", 0.0806, 0.2162, 0.1482], ["O", 0.0465, 0.4168, 0.7304], ["O", 0.0702, 0.0373, 0.2304], ["O", 0.6371, 0.8721, 0.7225], ["Sc", 0.0004, 0.289, 0.6039], ["O", 0.8797, 0.8525, 0.1508], ["Sc", 0.5822, 0.8888, 0.0638], ["O", 0.1811, 0.6867, 0.4905], ["Sc", 0.7966, 0.2857, 0.3558], ["O", 0.6455, 0.946, 0.4782], ["O", 0.6692, 0.208, 0.4613], ["Sc", 0.0352, 0.0528, 0.4192], ["O", 0.4211, 0.9664, 0.1074], ["O", 0.2701, 0.3823, 0.009], ["O", 0.505, 0.2179, 0.8544], ["O", 0.5577, 0.7335, 0.9428], ["Sc", 0.2682, 0.0056, 0.1994], ["O", 0.0256, 0.6358, 0.1823], ["Sr", 0.7911, 0.8225, 0.3505], ["O", 0.4772, 0.528, 0.1679], ["Sc", 0.3666, 0.3493, 0.1841], ["Sc", 0.0195, 0.9981, 0.6918], ["O", 0.015, 0.8648, 0.3847], ["Sr", 0.3313, 0.571, 0.613], ["O", 0.2345, 0.2328, 0.2423], ["Sc", 0.566, 0.806, 0.5618], ["O", 0.745, 0.2706, 0.9533], ["O", 0.5553, 0.4892, 0.9055], ["Sc", 0.0187, 0.756, 0.5388], ["O", 0.8557, 0.086, 0.3579], ["O", 0.4342, 0.1059, 0.6325], ["Sc", 0.7629, 0.0691, 0.5475], ["O", 0.16, 0.9285, 0.8069], ["O", 0.3116, 0.6786, 0.8147], ["O", 0.9157, 0.639, 0.447], ["O", 0.3838, 0.8469, 0.6052], ["O", 0.2387, 0.498, 0.2369], ["O", 0.7235, 0.1443, 0.7235], ["Sc", 0.5706, 0.0507, 0.772], ["O", 0.6646, 0.6905, 0.4529], ["O", 0.0915, 0.8435, 0.0253], ["O", 0.952, 0.3225, 0.2436], ["O", 0.6411, 0.0188, 0.943], ["O", 0.5316, 0.6582, 0.6818], ["Sc", 0.8534, 0.0432, 0.1791], ["Sc", 0.5409, 0.3427, 0.4816], ["Sc", 0.0586, 0.8233, 0.2116], ["Sc", 0.8522, 0.3546, 0.084], ["O", 0.4139, 0.9691, 0.8384], ["O", 0.1156, 0.2313, 0.4733], ["Sc", 0.7824, 0.5518, 0.5139], ["Sc", 0.894, 0.6832, 0.0513], ["O", 0.3461, 0.3493, 0.5367], ["Sc", 0.3908, 0.28, 0.7045], ["O", 0.7375, 0.2516, 0.1854], ["Sc", 0.9343, 0.5605, 0.7841], ["O", 0.2032, 0.1029, 0.0354], ["O", 0.022, 0.7196, 0.7278], ["Sc", 0.3238, 0.6509, 0.2095], ["Sr", 0.5387, 0.0683, 0.3278], ["O", 0.9379, 0.1213, 0.5727], ["Sc", 0.609, 0.5903, 0.0593], ["O", 0.8872, 0.385, 0.4951], ["O", 0.546, 0.3758, 0.6597], ["O", 0.9344, 0.1244, 0.0401], ["O", 0.0338, 0.3542, 0.0198], ["O", 0.4594, 0.214, 0.0913], ["O", 0.2636, 0.1765, 0.7981], ["Sc", 0.1464, 0.7402, 0.8759], ["O", 0.0144, 0.1733, 0.7962], ["O", 0.9131, 0.9607, 0.8399], ["O", 0.0309, 0.601, 0.9388], ["Sc", 0.0721, 0.0048, 0.9517], ["Sc", 0.2761, 0.8346, 0.446], ["Sc", 0.6666, 0.6097, 0.7973], ["O", 0.32, 0.0257, 0.3746], ["O", 0.1516, 0.9638, 0.5626], ["O", 0.4166, 0.6941, 0.3813], ["Sc", 0.6289, 0.1732, 0.0541], ["O", 0.795, 0.6499, 0.6679], ["O", 0.4454, 0.2806, 0.3375], ["Sc", 0.3683, 0.1196, 0.9564]]}, "run_times": ["r²SCAN and HSE06 on the channel's crystal in our DFT code (8 atoms): 8 s on 16 vCPUs (Intel Xeon).", "melt and quench of the insulator on the channel with PET-MAD, 10 runs (278 atoms): 946 to 2,512 s each on 16 vCPUs (AMD EPYC, Intel Xeon).", "r²SCAN relaxation of the stack in our DFT code, 10 runs (374 atoms): 227 to 465 s each on 16 vCPUs (AMD EPYC, Intel Xeon).", "melt, quench and vibrations of the glass with PET-MAD, on its energy's gradient, 6 runs (103 atoms): 3,755 to 3,875 s each on 4 vCPUs (AMD EPYC).", "r²SCAN relaxation of the glass in our DFT code, 6 runs (103 atoms): 94 to 370 s each on 16 vCPUs (AMD EPYC, Intel Xeon).", "levels of the glass in our DFT code, once with HSE06 and twice with dielectric-dependent PBE0, 6 runs (103 atoms): 201 to 324 s each on 16 vCPUs (AMD EPYC)."]}